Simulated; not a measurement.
{"molecule": "MoO", "what": "The cross section and rate for the ionisation of molybdenum monoxide by electrons, with its polarisability, in the gas", "formula": "MoO", "about": "Each species is calculated as one molecule in vacuum, in its lowest form found. Molecules are chosen to fill series, and some have never been made.", "series": ["The ions of MO, in the gas", "The ions of MoX (X doubly bound), in the gas", "The ions of MoOₙ, in the gas", "The ions of MoOSₙ, in the gas", "The ions of Mo(O)Hₙ, in the gas", "The ions of Mo(O)Meₙ, in the gas", "The ions of MoOFₙ, in the gas", "The ions of MoOClₙ, in the gas", "The ions of MoOBrₙ, in the gas", "The ions of MoOIₙ, in the gas", "The ions of MoO(NH2)ₙ, in the gas", "The ions of MoO(NMe2)ₙ, in the gas", "The ions of MoO(OH)ₙ, in the gas", "The ions of MoO(OMe)ₙ, in the gas", "The ions of MoO(acac)ₙ, in the gas", "The ions of MoO(Me-amd)ₙ, in the gas"], "method": {"structure": "The lowest form found of the neutral, a quintet, from starts that the learned potential OrbMol-v2 proposed. It was relaxed in ωB97X-D3(BJ), in PySCF.", "cross_section": "The binary-encounter-Bethe (BEB) model of Kim and Rudd (Phys. Rev. A 50, 3954), a formula with no fitted constant, on the binding and kinetic energies of Hartree–Fock orbitals from PySCF 2.15.1. Those are in def2-TZVP. The level with the largest share (100%) of the orbital that ωB97X-D3(BJ)'s ion lacks is moved to ωB97M-V's vertical ionisation energy, as is any that lies above that, and the others keep Hartree–Fock's energies, which are often too deep. The rates depend strongly on those levels, so they're rougher than the peak. It's the total over all the ions that a collision gives, but leaves out excitation followed by autoionisation. Orbitals of like energies are listed together. Atoms beyond Ne have that basis uncontracted, and SBKJC core potentials, after Huo and Kim (Chem. Phys. Lett. 319, 576). Ionisation from those cores is left out.", "on_G₀W₀'s_levels": "The same sum, on ωB97X-D3(BJ)'s orbitals in that basis, with their binding energies from PySCF's G₀W₀ (density-fitted, by analytic continuation), and with no level moved. Each estimates a band of the photoelectron spectrum, without spin–orbit coupling, though beyond about 20 eV a real band often breaks up into satellites. Levels that DFT puts deeper than 40 eV only keep DFT's energies, and are marked so. A level's make-up is Löwdin's, in the free atoms' orbitals. Each spin has levels of its own, which only roughly stand for the ion's multiplets.", "dipole_and_polarisability": "ωB97M-V without its VV10 term, in PySCF, with all electrons in x2c-TZVPPall and diffuse functions. The polarisability is the electronic part alone, from the dipole in small static fields."}, "checks_against_measurements": ["On 1 measured peak cross section of a transition metal's compound, BEB on Hartree–Fock's levels is off by 0.30 Å² (2.0%), but that is too few to judge. BEB on G₀W₀'s levels is off by 9.7%.", "The rates, and the cross sections away from the peak, aren't checked.", "On 23 measured first photoelectron bands of transition metals' compounds (mostly closed shells), G₀W₀ is off by a mean of 0.25 eV (2.6%) and at most 0.7 eV, which passes the limit of 5% that was set beforehand. Their deeper levels aren't checked.", "On 16 measured polarisabilities (of hydrides, halides, three metallocenes and OsO4), ωB97M-V is off by a mean of 0.31 Å³ (3.6%), which passes the limit of 6% that was set beforehand, as do its trends. It had no case like this one, so this counts as unchecked."], "doubts": ["Some of these results are doubtful; see the notes after them."], "vertical_ionisation_energy_eV": {"ωB97M-V": 7.65, "PBE0-D3(BJ)": 7.73, "r²SCAN-D4": 7.72, "B2GP-PLYP-D3(BJ)": 7.6, "CCSD(T)": 7.46}, "Hartree–Fock_orbitals_[binding_eV,kinetic_eV,electrons]": [[7.7, 15.3, 1], [8.7, 55.9, 1, "moved to the ionisation energy"], [11.2, 53.0, 2], [11.7, 46.8, 1], [13.9, 63.8, 1], [14.2, 59.3, 1], [15.0, 69.1, 1], [15.2, 53.7, 1], [16.0, 62.5, 1], [31.3, 81.1, 1], [34.0, 85.7, 1], [46.4, 51.3, 2], [49.1, 49.7, 1], [53.7, 49.2, 3], [79.0, 33.0, 1], [84.1, 32.3, 1], [559.5, 794.6, 2]], "BEB_cross_section_Å²": {"8 eV": 0.0891, "10 eV": 0.646, "12 eV": 1.21, "15 eV": 2.14, "20 eV": 3.61, "30 eV": 5.34, "50 eV": 6.53, "70 eV": 6.77, "100 eV": 6.59, "200 eV": 5.33, "500 eV": 3.21, "1000 eV": 1.97}, "its_peak": {"eV": 72, "Å²": 6.78}, "BEB_rate_coefficient_for_Maxwellian_electrons_m³_per_s": {"kT = 2 eV": {"value": 6.7e-16, "with_the_methods'_highest_and_lowest_ionisation_energies": [6.4e-16, 7e-16]}, "kT = 3 eV": {"value": 3.5e-15, "with_the_methods'_highest_and_lowest_ionisation_energies": [3.4e-15, 3.6e-15]}, "kT = 5 eV": {"value": 1.6e-14, "with_the_methods'_highest_and_lowest_ionisation_energies": [1.5e-14, 1.6e-14]}, "kT = 10 eV": {"value": 6e-14, "with_the_methods'_highest_and_lowest_ionisation_energies": [6e-14, 6.1e-14]}}, "on_G₀W₀'s_levels": {"G₀W₀_levels_[binding_eV,kinetic_eV,electrons,make-up]": [[7.4, 54.7, 1, "55% Mo 4d, 33% O 2p"], [8.0, 17.8, 1, "72% Mo 5s"], [9.6, 52.7, 2, "98% Mo 4d"], [11.8, 56.1, 1, "78% O 2p, 21% Mo 4d"], [12.4, 55.4, 2, "72% O 2p, 28% Mo 4d"], [12.4, 67.1, 1, "72% O 2p"], [12.9, 55.2, 1, "62% O 2p, 37% Mo 4d"], [12.9, 65.9, 1, "64% O 2p, 27% Mo 4d"], [27.1, 84.6, 2, "83% O 2s"], [43.8, 50.9, 2, "100% Mo 4p", "DFT's"], [45.6, 49.4, 1, "93% Mo 4p", "DFT's"], [46.9, 49.9, 3, "98% Mo 4p", "DFT's"], [71.6, 33.1, 1, "98% Mo 4s", "DFT's"], [73.7, 33.0, 1, "98% Mo 4s", "DFT's"], [522.9, 793.9, 2, "100% O 1s", "DFT's"]], "BEB_cross_section_Å²": {"8 eV": 0.057, "10 eV": 0.605, "12 eV": 1.29, "15 eV": 2.54, "20 eV": 4.24, "30 eV": 6.15, "50 eV": 7.5, "70 eV": 7.77, "100 eV": 7.54, "200 eV": 6.06, "500 eV": 3.63, "1000 eV": 2.22}, "its_peak": {"eV": 70, "Å²": 7.77}, "BEB_rate_coefficient_for_Maxwellian_electrons_m³_per_s": {"kT = 2 eV": 7e-16, "kT = 3 eV": 3.8e-15, "kT = 5 eV": 1.8e-14, "kT = 10 eV": 6.9e-14}, "agreement": "Its first level, at 7.38 eV, is 3% below ωB97M-V's vertical ionisation energy without its spin–orbit shift. Its peak is 15% above that on Hartree–Fock's levels, and its rate at kT = 3 eV is 10% above theirs."}, "in_ωB97M-V": {"dipole_moment_D": 3.4, "mean_polarisability_Å³": 10.3}, "atoms_in_ωB97X-D3(BJ)_Å": "Mo 0.000 0.000 0.000; O -1.656 0.005 -0.273", "notes_on_the_results": {"doubts": ["In the reference determinant of B2GP-PLYP-D3(BJ), MoO⁺ at the neutral's structure is a mixture of spins (⟨S²⟩ is 4.06, against 3.75 for a pure quartet), which makes B2GP-PLYP-D3(BJ) less sure."]}, "run_times": ["ωB97X-D3(BJ) relaxations of a neutral species, with its vibrations, and its single points in four functionals and with spin–orbit coupling, and its ions at that structure, its Hartree–Fock orbitals and its dipole in small fields, in PySCF (2 atoms): 713 s on 4 vCPUs (AMD EPYC).", "ωB97X-D3(BJ) single points of a neutral and its cation, with the neutral's Hartree–Fock orbitals and G0W0 levels, in PySCF (2 atoms): 31 s on 4 vCPUs (Intel Xeon)."]}